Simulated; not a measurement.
{"formula": "Ba2YF8", "space_group": "C2/m", "property": "magnetocrystalline anisotropy and orbital moments", "method": {"name": "r²SCAN with spin–orbit coupling, by second variation with a local stand-in for r²SCAN's exchange–correlation kernel in the spins' response", "program": "dft", "known_error": "On 20 ferromagnetic metals in our tests, given their measured structures and orders, it had the measured easy direction for 15 and the anisotropy constant within a factor of two for 10, but another order can reverse its sign."}, "notes": ["These values belong to the calculated collinear order, which may well not be the real one, and another order would have others.", "The finest k-mesh has 1,944 points, with 99 empty bands and a smearing of 0.1 eV.", "An element's sites are numbered as they come in the structure.", "The remaining notes are on the crystal's structure and ground state.", "r²SCAN can give a metal moments that are too large, or that the real one lacks, and can choose the wrong order."], "caution": "The crystal's structure or ground state is in some doubt; see the notes after the results.", "structure": {"cell": {"a": 14.59, "b": 4.278, "c": 5.847, "beta": 113.98}, "sites": [["Ba", "4i", 0.3325, 0, 0.3206], ["Y", "2a", 0, 0, 0], ["F", "4i", 0.1089, 0, 0.3928], ["F", "4i", 0.1387, 0, 0.9333], ["F", "4i", 0.287, 0, 0.7319], ["F", "4i", 0.4942, 0, 0.2053]], "relaxed_in": "r²SCAN", "starting_structure": "a calculated one from the Alexandria database"}, "values": {"anisotropy_constant_MJ_per_m3": null}, "ground_state": {"method": "r²SCAN", "program": "dft", "energy_above_hull_meV_per_atom": 94, "magnetic_order": "ferromagnetic", "kind_of_order_is_decided_in_this_method": false}, "notes_on_the_results": {"notes": ["None of the figures below is given as a value, since it is an oxide or a halide that comes out as a metal, which is often false and then spoils the anisotropy.", "Spin–orbit coupling is added to the collinear state by second variation. In r²SCAN the spin moments within atomic spheres are F1 0.11, F2 0.03, F3 0.32, F4 0.05 μB. The net spin moment gives μ₀M = 0.07 T.", "The easiest direction comes out as [0.27 0 1]. Spins along [1 0 −0.94] cost 0.090 meV per magnetic atom more, and along b, the hardest, 0.100. The barrier between the first two is K = 0.173 MJ/m³, to within about 0.025 from the k-points and their smearing.", "Orbital moments within atomic spheres, in second variation, with the spins along [0.27 0 1] and then along [1 0 −0.94], and positive where parallel to the atom's spin: F1 0.004 and 0.006; F3 0.004 and 0.014; F4 0.002 and 0.003 μB.", "The remaining notes are on the crystal's structure and ground state.", "The magnetic order is undecided, since the lowest states are too close to rank with confidence.", "The ground state's Fermi level lies about 0.2 eV below a gap of about 8.0 eV, with 1 hole between them for every 11 atoms. The crystal's carriers and moments are those of holes in its anions' p bands. A functional without exact exchange spreads such holes too far, and so can a hybrid on the same symmetric structure. A real crystal would probably trap them, on single anions or in bonds between two, and not be a magnetic metal."]}, "run_times": {"this_property": ["r²SCAN single point with force-theorem magnetic anisotropy, 2 runs (11 atoms, 243 k-points, spin-polarised): 36 s and 1.9 min (1,944-point k-mesh for the non-self-consistent bands) on 16 vCPUs (AMD EPYC).", "pymatgen, Ewald sums of magnetic dipoles: 1 s on 4 vCPUs (AMD EPYC).", "Together these used 40 vCPU-minutes."]}}